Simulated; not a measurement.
{"formula": "Y5Co3", "space_group": "I4/mcm", "property": "electric field gradients and quadrupole couplings", "method": {"name": "r²SCAN", "program": "dft", "known_error": "In our tests on 74 crystals, none a known magnet or with a U, 83 quadrupole couplings lay typically 10% from the measured ones, but small ones can be far off, and in four salts with nearly degenerate d orbitals Fe's Mössbauer splittings were mostly 1.6 to 3 times too large."}, "notes": ["The gradients are for atoms at rest. Vzz is the tensor's principal value of largest size. A coupling is the size of eQVzz/h, for the isotope's tabulated quadrupole moment Q (Stone, IAEA, INDC(NDS)-0833, 2021). A site's number counts its element's sites in the structure's order.", "The gradients are those of the magnetic state, whose order, uneven filling of the orbitals or slight distortion can give a site a gradient or an asymmetry that the structure's symmetry forbids. Where it makes a site's atoms differ, the largest is given. An NQR line leaves out the hyperfine field of that order, which would split it.", "The remaining notes are on the crystal's structure and ground state.", "r²SCAN puts the magnetic metals Cr, Fe and Co too low in energy beside many of their compounds, so one that has been made can seem unstable, most of all where that element is among its competing phases.", "r²SCAN can give a metal moments that are too large, or that the real one lacks, and can choose the wrong order."], "caution": "Some of these results are doubtful; see the notes after them.", "values": {"sites": {"Y1": {"Vzz_1e21_V_per_m2": 4.96, "asymmetry": 0.0}, "Y2": {"Vzz_1e21_V_per_m2": -2.0, "asymmetry": 0.62}, "Co1": {"Vzz_1e21_V_per_m2": -2.81, "asymmetry": 0.0, "Vzz_axis": "along c", "isotope": "59Co", "quadrupole_coupling_size_MHz": 28.6, "highest_NQR_line_MHz": 6.12}, "Co2": {"Vzz_1e21_V_per_m2": 3.08, "asymmetry": 0.16, "Vzz_axis": "at right angles to c (towards a neighbouring Co)", "isotope": "59Co", "quadrupole_coupling_size_MHz": 31.2, "highest_NQR_line_MHz": 6.68}}}, "structure": {"cell": {"a": 7.139, "c": 14.472}, "sites": [["Y", "4c", 0, 0, 0], ["Y", "16l", 0.1764, 0.6764, 0.1458], ["Co", "4a", 0, 0, 0.25], ["Co", "8h", 0.3924, 0.8924, 0]], "relaxed_in": "r²SCAN", "starting_structure": "a calculated one from the Alexandria database"}, "ground_state": {"method": "r²SCAN", "program": "dft", "energy_above_hull_meV_per_atom": 72, "magnetic_order": "ferrimagnetic"}, "notes_on_the_results": {"notes": ["By Löwdin's projections, Co1's d orbitals hold 7.87 electrons, and dxy + dx²−y² − (dxz + dyz)/2 − dz² is −0.04, with z along the axis of Vzz; Co2's d orbitals hold 7.90 electrons, and dxy + dx²−y² − (dxz + dyz)/2 − dz² is +0.16, with z along the axis of Vzz. These counts move charge from anions to cations, so they compare only between sites with like neighbours, and to about 0.03 electron. A positive imbalance makes Vzz more positive, but uneven p orbitals, which aren't counted, often outweigh it.", "At Y1 and Y2, a coarser mesh of k-points may change the gradient by up to a quarter, or by 0.04 × 10²¹ V/m² where it is small."]}, "run_times": {"this_property": ["r²SCAN single point with electric field gradients, 2 runs (16 atoms, spin-polarised): 47 s (245 k-points) and 66 s (600 k-points) on 16 vCPUs (AMD EPYC).", "r²SCAN single point (16 atoms, 256 k-points, spin-polarised): 51 s on 16 vCPUs (AMD EPYC).", "Together these used 44 vCPU-minutes."]}}